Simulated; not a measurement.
{"formula": "Ca3Ta4O12F2", "space_group": "R-3m", "property": "lattice thermal conductivity", "of": {"temperature_K": 300}, "method": {"name": "harmonic phonons by finite displacements in r²SCAN", "program": "Our DFT code for the forces and phonopy 4.13 for the interpolation, with our own scripts for the force constants and sums", "known_error": "In our tests of r²SCAN, 11 of 136 crystals with a measured structure had an imaginary mode, and in 7 crystals whose lowest mode was at 20i to 73i cm⁻¹, VASP's lay within 9 cm⁻¹ of it."}, "notes": ["The values leave out spin–orbit coupling.", "The remaining notes are on the crystal's structure and ground state.", "In a wide-gap oxide of Ti, V, Nb, Ta, Mo or W, the gap in r²SCAN is typically 0 to 15% below the measured edge of absorption, by our tests."], "caution": "Some of these results are doubtful; see the notes after them.", "values": {"conductivity_W_per_m_K": null}, "structure": {"cell": {"a": 7.422, "c": 17.81}, "sites": [["Ca", "9d", 0.5, 0, 0.5], ["Ta", "3b", 0, 0, 0.5], ["Ta", "9e", 0.5, 0, 0], ["O", "18h", 0.1236, 0.8764, 0.6913], ["O", "18h", 0.1302, 0.8698, 0.4415], ["F", "6c", 0, 0, 0.138]], "relaxed_in": "r²SCAN", "starting_structure": "a calculated one from the Materials Project"}, "ground_state": {"method": "r²SCAN", "program": "our DFT code", "energy_above_hull_meV_per_atom": 21, "magnetic_order": "none"}, "notes_on_the_results": {"notes": ["No conductivity was calculated, since the Boltzmann equation needs every phonon to be real.", "There are imaginary modes at 1 of the 4 wavevectors that were calculated. The lowest calculated mode is 16i cm⁻¹ at Γ. It has 90% of its kinetic energy on Ta, and moves the atoms mostly perpendicular to c. Ta moves furthest. So the crystal would probably distort at 0 K, unless zero-point motion prevents it. Heat can make such a structure stable, which harmonic phonons can't show.", "The remaining notes are on the crystal's structure and ground state.", "Another structure of this formula, one from the Materials Project in space group P4_332, lies 18 meV per atom below the crystal."]}, "run_times": {"this_property": ["Our DFT code, r²SCAN single point (21 atoms, 4×4×4 k-mesh): 14 s on 4 vCPUs (AMD EPYC).", "Our DFT code, r²SCAN single point, 65 runs: from 8 s (21 atoms, 4×4×4 k-mesh) to 27 s (42 atoms, 32 k-points) on 16 vCPUs (AMD EPYC), summing to 21 min.", "Our DFT code, r²SCAN DFPT permittivity and Born charges with their ground state (21 atoms, 50 k-points, further k-points of its own for the field's response): 16 s on 16 vCPUs (AMD EPYC).", "phonopy, phonon spectrum and thermal properties from given force constants (21 atoms): 4 s on 4 vCPUs (AMD EPYC).", "phonopy, phonon density of states from given force constants (21 atoms): 2 s on 4 vCPUs (AMD EPYC).", "Together these used 5.8 vCPU-hours."]}}